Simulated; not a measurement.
{"formula": "Ca10V6O25", "space_group": "P-6", "property": "second-order optical susceptibility", "method": {"name": "r²SCAN perturbation theory to third order, for the electrons at low frequency with the ions held", "program": "The DFT code, with our own scripts for the figures over directions", "known_error": "In our tests on 17 crystals with gaps over 1.5 eV in r²SCAN, a main entry was typically 15% from the one measured with infrared light and at worst 3 times it, in NaNO₂, and small entries were far rougher."}, "notes": ["The response has local fields but no excitons, and keeps r²SCAN's own gap, which is about 2.7 eV on its k-mesh, though a mesh can miss the band edges.", "d is half of χ⁽²⁾, in Voigt's notation with x along a and z along c. Symmetry, and Kleinman's at low frequency, gives the entries that aren't listed, and all change sign in the inverted crystal.", "A powder's d is Kurtz and Perry's root mean square over orientations, which ignores phase matching. The largest d is a size, without its sign.", "Miller's ratio is the powder's d over the cube of the mean linear susceptibility.", "The remaining notes are on the crystal's structure and ground state.", "In our tests on thirteen oxides of pentavalent V, the gap in r²SCAN was from 13% narrower than the measured one to 30% wider, and more often wider."], "caution": "The crystal's structure or ground state is in some doubt; see the notes after the results.", "structure": {"cell": {"a": 9.943, "c": 6.86}, "sites": [["Ca", "2g", 0, 0, 0.2448], ["Ca", "2h", "1/3", "2/3", 0.2513], ["Ca", "3j", 0.459, 0.1013, 0], ["Ca", "3k", 0.3834, 0.3233, 0.5], ["V", "3j", 0.0863, 0.7201, 0], ["V", "3k", 0.0263, 0.3045, 0.5], ["O", "1e", "2/3", "1/3", 0], ["O", "3j", 0.0243, 0.8506, 0], ["O", "3j", 0.19, 0.4749, 0], ["O", "3k", 0.076, 0.8802, 0.5], ["O", "3k", 0.1581, 0.4982, 0.5], ["O", "6l", 0.0216, 0.6003, 0.1979], ["O", "6l", 0.3436, 0.097, 0.3069]], "relaxed_in": "r²SCAN", "starting_structure": "a calculated one from the Alexandria database"}, "values": {"powder_d_pm_per_V": 1.06, "largest_d_with_pump_and_harmonic_polarised_alike_pm_per_V": 1.54, "light_polarised_for_that_d": "at θ = 90° from z and φ = 10° from x", "d_pm_per_V": {"d11": -1.34, "d22": 0.75}, "refractive_indices_for_light_polarised": {"across c": 1.839, "along c": 1.824}, "miller_ratio_pm_per_V": 0.081}, "ground_state": {"method": "r²SCAN", "program": "dft", "energy_above_hull_meV_per_atom": 0, "magnetic_order": "none"}, "notes_on_the_results": {"notes": ["The remaining notes are on the crystal's structure and ground state.", "Learned potentials relaxed some other structures of this formula and put them higher, and DFT didn't calculate them, so one may still be lower."]}, "run_times": {"this_property": ["r²SCAN DFPT Raman tensors and χ⁽²⁾ with their ground state (41 atoms, 36 k-points, further k-points of its own for the field's response): 2.4 min on 16 vCPUs (AMD EPYC)."]}}